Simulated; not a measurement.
{"formula": "GeSi", "crystal": "ordered SiGe", "space_group": "F-43m", "property": "how much a point defect lowers the lattice thermal conductivity", "of": {"defect": "Mg on Si's site", "site": "4c (0.25, 0.25, 0.25)", "charge": 0, "unpaired_electrons": 2, "guest's_distance_from_that_site_in_r²SCAN_Å": 0.01, "masses_amu": {"Mg": 24.3, "Si": 28.1}, "1e20_per_cm3_as_percent_of_the_atoms": 0.21}, "series": ["Defects on Si's site in ordered SiGe, at a charge of 0, as scatterers of heat", "Mg on Si's site in ordered SiGe, at each charge, as a scatterer of heat", "Mg on Si's site in different crystals, at a charge of 0, as a scatterer of heat"], "method": {"programs": "VASP 6.6.1 for the forces, phono3py 4.13 for three-phonon scattering and the Boltzmann equation, FourPhonon 1.3 for four-phonon scattering, and our own scripts for the sum over the three lowest branches, isotope scattering (by Tamura's formula), relaxations, force constants and T-matrix", "steps": ["The defect's spin and starting structure were taken from a separate search of ours in VASP, among several structures. By that search's energies in r²SCAN, set against HSE06's band edges, this is its stable charge for Fermi levels from 0 to 0.35 eV above the valence-band top, in a gap of 1.09 eV.", "It was relaxed in r²SCAN in supercells of 64 and 216 sites, and from r²SCAN's structure in HSE06 and in PBEsol in 64, each at that method's own lattice constants, with its spin held. Since one k-point can distort a defect in the small supercell, r²SCAN relaxed it there with 4 symmetric ones, and the force that one alone then leaves was taken out of the other two methods' relaxations. Its distances and stretching constants are given for the large supercell in r²SCAN, and for the small one in the other two. ", "In each of those, force constants were calculated for the guest and its first neighbours, and for any far-moved or spin-bearing atoms and their neighbours, by moves of ±0.02 Å, with symmetry used for equivalent atoms. In r²SCAN's small supercell that was done for the nearest 17 atoms, out to about the second neighbours, and every method takes the outer ones' part from there. HSE06 and PBEsol take the change from the small supercell to the large one from r²SCAN. Further out, to about 11 Å, the change in the force constants comes from the defect's strain and the pure crystal's third-order constants.", "Each phonon's rate of scattering is the T-matrix's, which holds to all orders for one defect in an endless crystal (after Mingo and others, 2010). It's averaged over the defect's orientations, multiplied by the concentration, and added to the phonon's other rates. A rate that is given for a frequency is a weighted mean over the phonons within about 12% of it, each scaled to it as the fourth power (or within about 20% and as the square, for the pure crystal's). So near a sharp resonance it can be far from the rate at that very frequency. Mass and bonds interfere, so their separate parts don't add up to the whole. A resonance here is a frequency at which one scattering channel's phase shift rises through an odd multiple of π/2, where that channel scatters as strongly as it can. It may be sharp or very broad, and is counted only if the shift goes on by at least 0.1π before it falls back. The shifts are found with the crystal's spectrum smoothed over about 0.2% of its highest frequency, so a resonance that needs a sharper feature of that spectrum, such as a flat band's edge, isn't counted. In 200 tests on coarser grids of frequencies and wavevectors, 96% gave the same result within 3%. In the others the lowest resonance moved by up to 60%, or was found on only one grid.", "The pure crystal was relaxed in each method, at 0 K and with no thermal expansion. HSE06's was relaxed in r²SCAN with the hybrid's change in the forces and stress added, as found in a supercell of 64 atoms.", "Its harmonic force constants come from moving each atom by ±0.02 Å, in r²SCAN in a supercell of 216 atoms. HSE06's and PBEsol's are those, plus the method's own difference from r²SCAN in 64 atoms. Each supercell has one k-point, away from Γ, and a cutoff of 420 eV. The host's Ge has its d shell in the PAW core. The dipoles' long-range part has VASP's Born charges in PBEsol, and the electronic permittivity in r²SCAN from our DFT code.", "Its third- and fourth-order constants were fitted to the forces in small, randomly shaken supercells, in r²SCAN and in PBEsol. HSE06 has no fit of its own. It takes r²SCAN's, with the third order multiplied by 1.01, the ratio of the two methods' cubic forces in one shaken supercell.", "The conductivity is the lattice's alone, with three-phonon, four-phonon and natural isotope scattering, and is a mean over directions unless one is named. Relaxation times were summed over a mesh of 29,791 wavevectors, except in the three lowest branches, which our own script summed over 6,000 distinct ones that crowd towards Γ. There the three- and four-phonon rates are interpolated, with the three-phonon ones near Γ calculated on meshes two and four times as fine. For longer waves than were calculated, both are taken to fall as the square of the frequency. What the full solution of the Boltzmann equation adds to the relaxation times' result was taken from a mesh of 9,261 wavevectors, and the tunnelling between branches was added."], "known_error": "This method missed our pass mark against measurements at 300 K. For 11 impurities that give few free carriers, r²SCAN's added thermal resistivity is typically off by a factor of 1.6, either way, where the mark was 1.5. The worst three are off by 2.5 to 3, and the conductivity itself typically by 22%. Of 21 pairs of their samples that differ clearly, 15 are in the right order. A twelfth impurity gave no result. The change in the force constants is cut off beyond the nearest atoms, in every method alike. Against r²SCAN's own forces for a frozen sound wave, on ten dopants, that put the bonds' part of the scattering off by about 10% in the middle of the acoustic band, and by a typical factor of 1.5 (2.7 at worst) at the lowest frequencies tested, either way. Against published calculations of 12 defects, r²SCAN's added resistivity is within 40% for nine. For three shallow dopants it's about two to four times smaller than theirs, which we haven't explained."}, "results": {"r²SCAN": {"mean_conductivity_at_300_K_W_per_m_K": {"pure": 128, "1e17 per cm³": 127, "1e18 per cm³": 121, "1e19 per cm³": 91.4, "1e20 per cm³": 43.6, "1e21 per cm³": 16.5}, "defects_per_cm3_that_lower_it_by": {"a tenth": 2e+18, "half": 3.6e+19}, "with_1e20_defects_per_cm3": {"fall_at_300_K_percent": 66, "added_thermal_resistivity_at_300_K_m_K_per_kW": 15, "conductivity_at_300_K_with_part_of_the_scattering_W_per_m_K": {"the change of mass alone": 127, "the change of the bonds alone": 43.3}, "other_conductivities_W_per_m_K": {"at 200 K": {"pure": 194, "with_defects": 61.1}, "at 400 K": {"pure": 95.0, "with_defects": 35.6}, "at 600 K": {"pure": 61.1, "with_defects": 27.0}, "with boundaries that limit free paths to 20 nm, at 300 K": {"pure": 10.5, "with_defects": 7.17}, "with boundaries that limit free paths to 100 nm, at 300 K": {"pure": 29.5, "with_defects": 13.6}, "with boundaries that limit free paths to 1000 nm, at 300 K": {"pure": 73.1, "with_defects": 23.4}}, "below_which_half_of_the_heat_is_carried_by_relaxation_times_at_300_K": {"frequency_THz": {"pure": 2.1}, "free_path_nm": {"pure": 780}}, "mean_scattering_rates_of_phonons_at_300_K_per_ns": {"0.5 THz": {"by_the_defects": 0.048, "by_their_mass_alone": 2.6e-05, "by_their_bonds_alone": 0.048, "in_the_pure_crystal": 0.74}, "1 THz": {"by_the_defects": 0.86, "by_their_mass_alone": 0.00044, "by_their_bonds_alone": 0.86, "in_the_pure_crystal": 1.9}, "1.5 THz": {"by_the_defects": 6.1, "by_their_mass_alone": 0.0025, "by_their_bonds_alone": 6.2, "in_the_pure_crystal": 2.6}, "2 THz": {"by_the_defects": 100, "by_their_mass_alone": 0.01, "by_their_bonds_alone": 120, "in_the_pure_crystal": 4.0}, "3 THz": {"by_the_defects": 100, "by_their_mass_alone": 0.12, "by_their_bonds_alone": 100, "in_the_pure_crystal": 22}, "4 THz": {"by_the_defects": 83, "by_their_mass_alone": 0.15, "by_their_bonds_alone": 83, "in_the_pure_crystal": 33}}}, "lowest_resonance": {"frequency_THz": 2.1}, "the_guest's_neighbours": [{"to": "1 Ge", "distance_Å": 2.5, "stretching_constant_eV_per_Å2": 6.4}, {"to": "3 Ge", "distance_Å": 2.57, "stretching_constant_eV_per_Å2": 3.8}], "Si's_neighbours_in_the_pure_crystal": [{"to": "4 Ge", "distance_Å": 2.4, "stretching_constant_eV_per_Å2": 7.3}], "principal_stiffnesses_against_moving_that_atom_alone_eV_per_Å2": {"Mg": [5.7, 5.7, 8.1], "Si in the pure crystal": [13.1, 13.1, 13.1]}}, "HSE06": {"mean_conductivity_at_300_K_W_per_m_K": {"pure": 133, "1e17 per cm³": 132, "1e18 per cm³": 124, "1e19 per cm³": 93.0, "1e20 per cm³": 45.0, "1e21 per cm³": 17.3}, "defects_per_cm3_that_lower_it_by": {"a tenth": 1.7e+18, "half": 3.4e+19}, "with_1e20_defects_per_cm3": {"fall_at_300_K_percent": 66, "added_thermal_resistivity_at_300_K_m_K_per_kW": 15, "conductivity_at_300_K_with_part_of_the_scattering_W_per_m_K": {"the change of mass alone": 133, "the change of the bonds alone": 44.7}, "other_conductivities_W_per_m_K": {"at 200 K": {"pure": 203, "with_defects": 63.6}, "at 400 K": {"pure": 99.5, "with_defects": 36.5}, "at 600 K": {"pure": 64.4, "with_defects": 27.7}, "with boundaries that limit free paths to 20 nm, at 300 K": {"pure": 10.7, "with_defects": 7.36}, "with boundaries that limit free paths to 100 nm, at 300 K": {"pure": 30.5, "with_defects": 13.8}, "with boundaries that limit free paths to 1000 nm, at 300 K": {"pure": 75.5, "with_defects": 23.4}}, "below_which_half_of_the_heat_is_carried_by_relaxation_times_at_300_K": {"frequency_THz": {"pure": 2.2}, "free_path_nm": {"pure": 810}}, "mean_scattering_rates_of_phonons_at_300_K_per_ns": {"0.5 THz": {"by_the_defects": 0.046, "by_their_mass_alone": 2.5e-05, "by_their_bonds_alone": 0.046, "in_the_pure_crystal": 0.68}, "1 THz": {"by_the_defects": 0.85, "by_their_mass_alone": 0.00043, "by_their_bonds_alone": 0.86, "in_the_pure_crystal": 1.9}, "1.5 THz": {"by_the_defects": 6.7, "by_their_mass_alone": 0.0024, "by_their_bonds_alone": 7.0, "in_the_pure_crystal": 2.6}, "2 THz": {"by_the_defects": 160, "by_their_mass_alone": 0.0097, "by_their_bonds_alone": 170, "in_the_pure_crystal": 3.8}, "3 THz": {"by_the_defects": 100, "by_their_mass_alone": 0.12, "by_their_bonds_alone": 100, "in_the_pure_crystal": 22}, "4 THz": {"by_the_defects": 83, "by_their_mass_alone": 0.15, "by_their_bonds_alone": 83, "in_the_pure_crystal": 30}}}, "lowest_resonance": {"frequency_THz": 2.0}, "the_guest's_neighbours": [{"to": "1 Ge", "distance_Å": 2.55, "stretching_constant_eV_per_Å2": 5.4}, {"to": "3 Ge", "distance_Å": 2.57, "stretching_constant_eV_per_Å2": 4.1}], "Si's_neighbours_in_the_pure_crystal": [{"to": "4 Ge", "distance_Å": 2.4, "stretching_constant_eV_per_Å2": 7.7}], "principal_stiffnesses_against_moving_that_atom_alone_eV_per_Å2": {"Mg": [5.2, 5.2, 8.2], "Si in the pure crystal": [13.5, 13.5, 13.5]}}, "PBEsol": {"mean_conductivity_at_300_K_W_per_m_K": {"pure": 107, "1e17 per cm³": 106, "1e18 per cm³": 100, "1e19 per cm³": 76.1, "1e20 per cm³": 37.7, "1e21 per cm³": 14.5}, "defects_per_cm3_that_lower_it_by": {"a tenth": 1.7e+18, "half": 3.8e+19}, "with_1e20_defects_per_cm3": {"fall_at_300_K_percent": 65, "added_thermal_resistivity_at_300_K_m_K_per_kW": 17, "conductivity_at_300_K_with_part_of_the_scattering_W_per_m_K": {"the change of mass alone": 107, "the change of the bonds alone": 37.5}, "other_conductivities_W_per_m_K": {"at 200 K": {"pure": 168, "with_defects": 52.9}, "at 400 K": {"pure": 77.5, "with_defects": 30.5}, "at 600 K": {"pure": 48.1, "with_defects": 22.7}, "with boundaries that limit free paths to 20 nm, at 300 K": {"pure": 9.7, "with_defects": 6.61}, "with boundaries that limit free paths to 100 nm, at 300 K": {"pure": 26.1, "with_defects": 12.1}, "with boundaries that limit free paths to 1000 nm, at 300 K": {"pure": 61.0, "with_defects": 19.9}}, "below_which_half_of_the_heat_is_carried_by_relaxation_times_at_300_K": {"frequency_THz": {"pure": 1.9}, "free_path_nm": {"pure": 840}}, "mean_scattering_rates_of_phonons_at_300_K_per_ns": {"0.5 THz": {"by_the_defects": 0.077, "by_their_mass_alone": 3.2e-05, "by_their_bonds_alone": 0.077, "in_the_pure_crystal": 0.9}, "1 THz": {"by_the_defects": 1.5, "by_their_mass_alone": 0.00056, "by_their_bonds_alone": 1.5, "in_the_pure_crystal": 2.1}, "1.5 THz": {"by_the_defects": 15, "by_their_mass_alone": 0.0033, "by_their_bonds_alone": 17, "in_the_pure_crystal": 2.7}, "2 THz": {"by_the_defects": 150, "by_their_mass_alone": 0.017, "by_their_bonds_alone": 140, "in_the_pure_crystal": 7.5}, "3 THz": {"by_the_defects": 87, "by_their_mass_alone": 0.19, "by_their_bonds_alone": 87, "in_the_pure_crystal": 34}, "4 THz": {"by_the_defects": 87, "by_their_mass_alone": 0.15, "by_their_bonds_alone": 87, "in_the_pure_crystal": 35}}}, "lowest_resonance": {"frequency_THz": 1.8}, "the_guest's_neighbours": [{"to": "3 Ge", "distance_Å": 2.55, "stretching_constant_eV_per_Å2": 4.6}, {"to": "1 Ge", "distance_Å": 2.56, "stretching_constant_eV_per_Å2": 5.0}], "Si's_neighbours_in_the_pure_crystal": [{"to": "4 Ge", "distance_Å": 2.41, "stretching_constant_eV_per_Å2": 7.2}], "principal_stiffnesses_against_moving_that_atom_alone_eV_per_Å2": {"Mg": [5.6, 5.6, 7.6], "Si in the pure crystal": [12.3, 12.3, 12.3]}}}, "agreement": "At 300 K, 1e20 of these defects per cm³ lower the mean conductivity by 66% in r²SCAN, 66% in HSE06 and 65% in PBEsol. So the methods agree closely on the added resistivity, whose largest value is 1.17 times the smallest. Beside that of the Si that it replaces, the guest's mean stiffness is 51% lower in r²SCAN, 54% lower in HSE06 and 49% lower in PBEsol. In every method the change of the bonds alone scatters more than that of mass. The lowest resonance is at 2.1 THz in r²SCAN, 2.0 THz in HSE06 and 1.8 THz in PBEsol.", "structure": {"host": {"cell_in_Å": {"r²SCAN": {"a": 5.553}, "HSE06": {"a": 5.546}, "PBEsol": {"a": 5.56}}, "sites_in_r²SCAN": [["Ge", "4a", 0.0, 0.0, 0.0], ["Si", "4c", 0.25, 0.25, 0.25]], "starting_structure": "a calculated one from the Materials Project"}, "the_guest's_place_in_r²SCAN_as_fractions_of_the_cell": [0.249, 0.248, 0.251], "nearby_atoms_in_r²SCAN_in_Å_from_the_guest_with_x_along_a_and_y_in_the_plane_of_a_and_b": [["Mg", 0.0, 0.0, 0.0], ["Ge", 1.44, 1.44, -1.44], ["Ge", -1.49, -1.49, -1.48], ["Ge", 1.48, -1.49, 1.49], ["Ge", -1.49, 1.48, 1.49], ["Si", -2.78, 0.01, -2.8], ["Si", 2.8, 0.01, 2.78], ["Si", 2.8, -2.78, -0.01], ["Si", 0.01, -2.78, -2.8], ["Si", -2.78, 2.8, -0.01], ["Si", 0.01, 2.8, 2.78], ["Si", -2.8, -2.8, -0.01], ["Si", 0.01, -2.8, 2.8], ["Si", -2.8, 0.01, 2.8], ["Si", 2.81, 2.81, -0.05], ["Si", 0.05, 2.81, -2.81], ["Si", 2.81, 0.05, -2.81]]}, "notes": {"on all the methods": ["These values are for this defect alone, spread at random, with no clusters or precipitates. The higher concentrations may be far more than the crystal can dissolve.", "Scattering by the defect's spin, or by its hopping between equivalent distortions, is left out.", "Spin–orbit coupling is left out.", "In r²SCAN, the added resistivity at 1e20 per cm³ changes by 1.4% without the finest mesh of wavevectors, by relaxation times, and by 15% if the second neighbours' own force constants come from the strain alone.", "The real material's atoms are disordered, which scatters phonons strongly. This ordered model conducts much better, so a defect lowers its conductivity by a larger share.", "The pure crystal's own force constants and scattering rates were calculated once beforehand, in 105 core-hours, which the runs below leave out."], "on r²SCAN": ["Its highest filled level lies only 0.39 eV below the lowest empty one of that spin. The force constants are sensitive to that gap, and phonons may also scatter by exciting the electrons, which is left out."]}, "run_times": ["r²SCAN relaxation in VASP, 3 runs (64 to 216 atoms): 547 to 2,132 s each on 32 vCPUs (AMD EPYC, Intel Xeon).", "r²SCAN relaxation in VASP (64 atoms): 100 s on 16 vCPUs (AMD EPYC).", "r²SCAN force constants in VASP, 2 runs (64 atoms): 426 to 1,564 s each on 16 vCPUs (AMD EPYC).", "the change in the force constants, and the supercell's stability, 4 runs: 2 s each on 4 vCPUs (AMD EPYC, Intel Xeon).", "r²SCAN force constants in VASP, 3 runs (216 atoms): 1,473 to 2,969 s each on 32 vCPUs (AMD EPYC, Intel Xeon).", "the T-matrix, and the Boltzmann equation in phono3py, 3 runs: 305 to 356 s each on 16 vCPUs (AMD EPYC, Intel Xeon).", "the scattering's phase shifts, for any resonances, 3 runs: 81 to 89 s each on 16 vCPUs (AMD EPYC, Intel Xeon).", "HSE06 relaxation in VASP (64 atoms): 971 s on 16 vCPUs (AMD EPYC).", "HSE06 single point, with the orbitals' phases, in VASP (64 atoms): 324 s on 16 vCPUs (Intel Xeon).", "HSE06 force constants in VASP, 3 runs (64 atoms): 859 to 1,331 s each on 16 vCPUs (AMD EPYC, Intel Xeon).", "PBEsol relaxation in VASP (64 atoms): 182 s on 16 vCPUs (Intel Xeon).", "PBEsol force constants in VASP (64 atoms): 443 s on 16 vCPUs (AMD EPYC)."]}